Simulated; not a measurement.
{"material": "amorphous SiO₂/largely crystalline HfO₂ with an oxide layer of 75% Y and 25% Mo", "family": "dipole layers between amorphous silica and largely crystalline hafnia", "design": {"dopant": "Y", "codopant": "Mo", "share": 25}, "added_cations_1e14_per_cm2": {"Mo": 1.81, "Y": 5.44}, "method": "Learned potentials made this structure. NEP89 quenched the two films, and PET-MAD relaxed them, and then, with every mass set to 25 u, melted the middle of the stack at 5000 K, held it at 3200 K for 4.5 ps, cooled it to 1400 K in 9 ps and then to 100 K, and relaxed it. r²SCAN at 500 eV (PAW, Γ point, dipole correction) then relaxed it for up to 12 steps, towards 0.12 eV/Å. Atoms tagged 0 stayed where the potentials put them, and those tagged 2 moved as one body. The undoped stacks' and crystalline oxides' values were calculated beforehand in the DFT code, with the same PAW files. A threshold shift is the vacuum step of a blank, which is the same stack with a layer of HfO₂, less this stack's.", "check_against_measurements": "This method missed its check: for six elements, differences between mean shifts were 0.32 V off, where 0.25 was allowed and predicting no change gives 0.44. That supports a large change's direction, and not its size. The other quantities are unchecked. No measured shift was compared for Mo. Measured with Y alone, in other stacks: −0.14 V for 0.1 nm of its oxide, and −0.22 V for 0.7 nm (Zheng et al., IEEE Transactions on Electron Devices, 2022).", "limits": "There is no silicon channel, gate metal or fixed charge, and the layer was put at the interface by hand. The potentials have no explicit long-range electrostatics. PET-MAD's energies favour large dipoles more than r²SCAN's do, so it probably exaggerates differences between layers. The slab's free faces can set its gap. The melt's height is fixed by an assumed volume for each oxide, which the added thickness mostly repeats.", "note": "This is one small glass. Its step scatters from glass to glass by 0.6 to 1.2 V, depending on the layer, so only the mean of many is a prediction. A state's shares are as the DFT code divides it among the atoms, and another division would give other shares.", "zero_of_the_shifts": "The blank only adds HfO₂ to HfO₂, which should shift nothing, yet its vacuum step lies 0.26 ± 0.05 V from that of the stack with no layer, for an unknown cause. So the zero of these shifts is unsure by about that much, and those from the blank were mostly more negative than the measured ones.", "threshold_shift_of_all_cells_V": {"mean": -0.419, "standard_error": 0.08, "cells": 128, "mean_from_the_stack_with_no_layer": -0.154}, "r2SCAN": {"vacuum_step_hafnia_less_silica_eV": -1.221, "slab_gap_eV": 2.611, "highest_filled_state_shares": {"O": 0.94, "Si": 0.0, "Hf": 0.06, "Y": 0.0, "Mo": 0.0}, "lowest_empty_state_shares": {"O": 0.37, "Si": 0.0, "Hf": 0.03, "Y": 0.01, "Mo": 0.58}, "threshold_shift_V": -1.165, "largest_force_left_eV_per_angstrom": 1.262, "dopants": {"Mo": {"effective_coordination_number": 4.18, "oxygen_bond_angstrom": 1.82, "share_of_its_oxygens_on_Si": 0.1, "share_of_its_oxygens_on_Hf": 0.6}, "Y": {"effective_coordination_number": 5.89, "oxygen_bond_angstrom": 2.295, "share_of_its_oxygens_on_Si": 0.43, "share_of_its_oxygens_on_Hf": 0.5}}, "Si_O_Si_bridges": 42, "oxygens_on_one_Si": 12, "O_O_bonds": 0}, "structure_from_the_learned_potentials": {"cell_angstrom": [10.5, 10.5, 30.0], "elements": "O Si Si Si O O O Si O O O Si Si O Si O Si Si Si O Si O O Si O O O Si Si O O O O O Si O O Si O O Si O O O O Si O O Si O O O O Si O Si O O O Si Si O O Si O O O O O O O O Hf O O Hf O O O O Hf O O Hf Hf O Hf O O O Hf O Hf O O O O O Hf O Hf O O O Hf O O Hf O O Hf Hf O O Hf O O O O Hf Hf O O O O Hf O Hf O O Hf O O O Hf O O O Hf O Hf O O Hf Y O O O Y Y O Y O O O Mo Y O O O O O O Y Mo O O", "tags": "11100011111001000110111001011001110001011000001100101011000001110010000121212211121221122211111221212111221211112122221122111122221211222222112111111111111111111111111", "positions_angstrom": [[2.205, 1.98, 14.474], [3.066, 3.87, 11.637], [6.375, 7.443, 9.452], [1.159, 3.825, 6.244], [6.919, 7.622, 6.259], [6.469, 1.469, 6.481], [9.874, 4.374, 10.215], [8.593, 3.762, 11.031], [7.17, 0.911, 16.198], [7.978, 0.652, 11.57], [3.997, 10.204, 11.494], [8.874, 3.632, 6.569], [10.361, 4.846, 8.744], [1.751, 10.378, 18.681], [3.841, 4.795, 6.048], [1.033, 4.197, 7.83], [7.846, 0.888, 7.158], [7.295, 1.241, 10.172], [4.773, 10.037, 10.08], [4.77, 3.497, 5.648], [7.45, 6.256, 12.207], [9.336, 2.822, 12.104], [1.569, 9.972, 10.972], [8.081, 8.376, 7.143], [1.217, 0.791, 8.48], [7.623, 4.634, 11.963], [1.856, 8.238, 7.661], [2.64, 9.357, 12.03], [0.631, 10.404, 9.716], [8.982, 2.022, 6.862], [10.392, 9.069, 9.113], [2.385, 5.278, 11.944], [5.489, 8.614, 10.124], [8.865, 6.746, 12.729], [2.26, 1.358, 7.378], [3.602, 4.779, 7.647], [3.718, 9.927, 8.871], [5.645, 1.455, 15.811], [2.317, 4.683, 5.455], [7.614, 2.827, 10.132], [1.012, 2.425, 13.416], [7.567, 8.204, 8.703], [1.594, 2.268, 6.229], [10.159, 4.002, 5.618], [4.715, 6.122, 5.726], [6.066, 3.047, 6.532], [1.919, 2.701, 12.008], [5.714, 0.855, 10.171], [0.318, 7.854, 8.137], [0.245, 6.421, 8.91], [10.122, 0.935, 10.417], [8.157, 9.908, 6.602], [2.957, 9.694, 13.574], [4.162, 3.597, 8.589], [7.422, 2.846, 18.529], [2.402, 6.563, 12.964], [7.372, 3.883, 6.007], [3.384, 2.216, 8.19], [7.768, 0.681, 8.744], [3.17, 9.232, 7.495], [5.41, 7.195, 6.736], [3.739, 3.834, 10.139], [6.944, 6.63, 10.688], [9.507, 1.238, 11.875], [5.585, 6.609, 8.251], [2.811, 0.039, 6.601], [0.089, 1.051, 13.091], [9.612, 7.793, 7.016], [8.996, 4.578, 7.892], [4.389, 8.449, 6.804], [5.712, 3.369, 8.104], [2.546, 7.773, 11.849], [4.184, 10.466, 24.116], [1.765, 5.214, 20.798], [5.656, 10.467, 22.731], [0.772, 1.66, 18.921], [2.891, 8.723, 24.488], [8.176, 6.965, 22.537], [7.188, 10.342, 18.824], [6.944, 8.74, 20.892], [8.957, 3.472, 17.29], [8.18, 3.466, 22.538], [1.753, 8.59, 20.778], [4.184, 3.466, 24.119], [6.768, 5.219, 23.023], [4.735, 10.286, 18.721], [5.903, 1.484, 18.867], [5.651, 6.967, 22.729], [0.085, 1.716, 24.539], [0.084, 8.718, 24.542], [3.123, 3.467, 20.434], [4.807, 6.878, 18.571], [8.153, 3.729, 20.349], [8.475, 5.122, 18.498], [0.03, 2.086, 17.054], [2.931, 10.467, 22.53], [5.332, 8.715, 24.544], [9.46, 8.688, 20.764], [9.436, 3.466, 24.119], [4.37, 8.433, 20.511], [1.518, 5.221, 23.017], [9.934, 3.195, 19.364], [4.461, 2.001, 20.165], [9.894, 0.317, 19.527], [1.521, 1.718, 23.016], [0.4, 6.97, 22.726], [7.249, 1.732, 20.836], [6.771, 1.716, 23.024], [3.236, 4.935, 16.198], [6.247, 8.622, 16.797], [5.854, 8.663, 19.101], [8.512, 6.862, 20.398], [5.656, 3.467, 22.732], [1.761, 1.779, 20.816], [1.52, 8.719, 23.015], [0.405, 10.468, 22.726], [0.082, 5.218, 24.542], [5.329, 5.218, 24.545], [7.498, 7.438, 18.738], [0.43, 5.147, 19.129], [9.434, 6.967, 24.119], [8.182, 10.46, 22.538], [7.067, 5.308, 20.891], [9.284, 9.642, 16.63], [5.021, 2.05, 17.17], [8.236, 10.36, 20.507], [2.929, 3.469, 22.535], [9.439, 10.464, 24.118], [8.142, 5.219, 24.492], [8.145, 1.719, 24.494], [0.415, 8.948, 19.396], [2.889, 5.223, 24.488], [2.03, 3.391, 18.66], [4.325, 5.031, 20.463], [6.769, 8.717, 23.022], [2.924, 6.976, 22.533], [0.403, 3.469, 22.726], [2.892, 1.72, 24.488], [4.181, 6.969, 24.117], [5.332, 1.716, 24.545], [3.355, 6.709, 20.406], [9.637, 5.222, 20.763], [8.142, 8.716, 24.495], [7.409, 6.272, 17.041], [9.724, 5.904, 14.491], [3.772, 6.576, 13.859], [0.372, 3.672, 14.247], [5.507, 2.586, 14.667], [5.198, 4.832, 14.274], [4.851, 8.438, 14.656], [8.499, 7.271, 15.848], [3.981, 1.332, 13.419], [4.883, 0.18, 15.106], [3.367, 7.886, 16.312], [10.329, 7.077, 18.997], [7.68, 9.555, 16.049], [1.621, 3.379, 16.185], [5.48, 6.078, 16.235], [6.299, 6.446, 13.331], [1.128, 6.607, 13.91], [7.32, 9.302, 14.366], [0.139, 4.752, 17.067], [8.022, 4.574, 15.909], [3.275, 10.4, 20.314], [3.71, 6.407, 17.14], [4.249, 3.535, 12.679], [2.391, 6.298, 18.487]]}, "structure_after_r2SCAN": {"cell_angstrom": [10.5, 10.5, 30.0], "elements": "O Si Si Si O O O Si O O O Si Si O Si O Si Si Si O Si O O Si O O O Si Si O O O O O Si O O Si O O Si O O O O Si O O Si O O O O Si O Si O O O Si Si O O Si O O O O O O O O Hf O O Hf O O O O Hf O O Hf Hf O Hf O O O Hf O Hf O O O O O Hf O Hf O O O Hf O O Hf O O Hf Hf O O Hf O O O O Hf Hf O O O O Hf O Hf O O Hf O O O Hf O O O Hf O Hf O O Hf Y O O O Y Y O Y O O O Mo Y O O O O O O Y Mo O O", "tags": "11100011111001000110111001011001110001011000001100101011000001110010000121212211121221122211111221212111221211112122221122111122221211222222112111111111111111111111111", "positions_angstrom": [[2.354, 1.992, 14.358], [3.152, 3.787, 11.613], [6.412, 7.397, 9.439], [1.159, 3.825, 6.244], [6.919, 7.622, 6.259], [6.469, 1.469, 6.481], [9.798, 4.34, 10.2], [8.534, 3.71, 11.034], [7.8, 0.554, 15.653], [8.011, 0.544, 11.535], [3.99, 10.042, 11.522], [8.874, 3.632, 6.569], [10.361, 4.846, 8.744], [1.788, 10.358, 18.228], [3.841, 4.795, 6.048], [1.033, 4.197, 7.83], [7.846, 0.888, 7.158], [7.273, 1.171, 10.188], [4.753, 9.924, 10.106], [4.77, 3.497, 5.648], [7.792, 6.284, 12.061], [9.235, 2.761, 12.109], [1.572, 9.866, 10.871], [8.081, 8.376, 7.143], [1.217, 0.791, 8.48], [7.561, 4.622, 11.996], [1.856, 8.238, 7.661], [2.536, 9.348, 12.058], [0.622, 10.403, 9.694], [8.982, 2.022, 6.862], [10.392, 9.069, 9.113], [2.394, 5.177, 11.85], [5.477, 8.497, 10.154], [9.32, 6.492, 12.393], [2.26, 1.358, 7.378], [3.602, 4.779, 7.647], [3.718, 9.927, 8.871], [6.342, 1.046, 15.078], [2.317, 4.683, 5.455], [7.513, 2.777, 10.19], [1.154, 2.303, 13.282], [7.567, 8.204, 8.703], [1.594, 2.268, 6.229], [10.159, 4.002, 5.618], [4.715, 6.122, 5.726], [6.066, 3.047, 6.532], [2.035, 2.568, 11.864], [5.709, 0.731, 10.219], [0.318, 7.854, 8.137], [0.245, 6.421, 8.91], [10.144, 0.96, 10.396], [8.157, 9.908, 6.602], [2.599, 10.014, 13.488], [4.162, 3.597, 8.589], [7.448, 2.71, 17.977], [2.7, 6.387, 12.924], [7.372, 3.883, 6.007], [3.384, 2.216, 8.19], [7.768, 0.681, 8.744], [3.17, 9.232, 7.495], [5.41, 7.195, 6.736], [3.858, 3.823, 10.14], [7.14, 6.591, 10.596], [9.508, 1.194, 11.857], [5.585, 6.609, 8.251], [2.811, 0.039, 6.601], [0.14, 1.013, 13.01], [9.612, 7.793, 7.016], [8.996, 4.578, 7.892], [4.389, 8.449, 6.804], [5.712, 3.369, 8.104], [2.582, 7.744, 12.019], [4.191, 10.388, 23.634], [1.755, 5.154, 20.338], [5.663, 10.389, 22.249], [0.802, 1.608, 18.478], [2.898, 8.646, 24.006], [8.183, 6.888, 22.055], [7.25, 10.218, 18.329], [6.966, 8.687, 20.44], [8.996, 3.373, 16.786], [8.187, 3.388, 22.056], [1.804, 8.484, 20.247], [4.191, 3.389, 23.637], [6.775, 5.142, 22.541], [4.771, 10.122, 18.225], [5.946, 1.326, 18.239], [5.658, 6.89, 22.247], [0.092, 1.638, 24.057], [0.091, 8.64, 24.06], [3.174, 3.417, 19.966], [4.969, 6.787, 18.06], [8.117, 3.641, 19.84], [8.438, 5.002, 18.003], [0.102, 2.056, 16.607], [2.938, 10.39, 22.049], [5.339, 8.638, 24.062], [9.471, 8.645, 20.236], [9.443, 3.388, 23.638], [4.428, 8.342, 20.058], [1.524, 5.143, 22.535], [9.914, 3.13, 18.864], [4.46, 1.977, 19.446], [9.963, 0.338, 19.195], [1.528, 1.641, 22.534], [0.407, 6.892, 22.244], [7.234, 1.658, 20.347], [6.778, 1.639, 22.542], [3.596, 4.708, 16.001], [6.834, 8.485, 16.021], [5.917, 8.569, 18.696], [8.57, 6.788, 19.957], [5.663, 3.39, 22.25], [1.822, 1.73, 20.348], [1.527, 8.641, 22.533], [0.412, 10.39, 22.244], [0.09, 5.14, 24.06], [5.336, 5.14, 24.063], [7.544, 7.363, 18.294], [0.43, 5.051, 18.71], [9.441, 6.89, 23.637], [8.189, 10.383, 22.057], [7.072, 5.228, 20.404], [9.935, 9.352, 16.841], [5.426, 1.522, 16.34], [8.266, 10.323, 20.031], [2.936, 3.391, 22.053], [9.446, 10.387, 23.636], [8.149, 5.142, 24.011], [8.152, 1.641, 24.012], [0.385, 8.907, 18.824], [2.896, 5.145, 24.006], [2.025, 3.399, 18.235], [4.294, 5.032, 19.994], [6.776, 8.639, 22.54], [2.931, 6.899, 22.051], [0.41, 3.392, 22.245], [2.899, 1.642, 24.006], [4.188, 6.891, 23.635], [5.34, 1.639, 24.063], [3.286, 6.706, 19.96], [9.62, 5.093, 20.306], [8.149, 8.639, 24.013], [7.572, 6.26, 16.583], [10.11, 5.746, 14.293], [4.244, 6.279, 13.41], [0.481, 3.603, 13.981], [6.204, 2.28, 14.042], [5.879, 4.562, 13.885], [5.393, 7.992, 14.341], [9.03, 7.189, 15.667], [4.077, 1.167, 13.272], [5.584, -0.196, 14.285], [3.603, 7.751, 15.753], [10.342, 6.952, 18.621], [8.564, 9.232, 15.691], [1.762, 3.449, 15.895], [5.71, 6.075, 15.69], [6.823, 6.718, 13.271], [1.65, 6.334, 14.139], [9.062, 9.285, 14.058], [0.132, 4.738, 16.606], [8.073, 4.534, 15.367], [3.284, 10.31, 19.822], [3.828, 6.326, 16.724], [4.326, 3.441, 12.662], [2.446, 6.318, 17.985]]}, "run_times": ["melt and quench of 2 cells with the learned potential PET-MAD, 64 runs (167 atoms): 3,238 to 5,527 s each on 4 vCPUs (AMD EPYC, Intel Xeon).", "r²SCAN relaxation, 128 runs (167 atoms): 131 to 953 s each on 16 vCPUs (AMD EPYC, Intel Xeon).", "HSE06 single point, 4 runs (167 atoms): 482 to 805 s each on 16 vCPUs (AMD EPYC, Intel Xeon)."]}